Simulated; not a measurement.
{"formula": "ScZn2Ge2", "space_group": "Cmcm", "property": "relaxed structure and formation energy", "method": {"name": "r²SCAN", "program": "dft", "known_error": "On alloys and other crystals with few anions or none in our tests, it missed measured formation enthalpies by 0.05 eV per atom and volumes by 1.5% on average. Its competing phases and elements may have used any of our builds. Put on one zero, their energies agreed within 0.13 meV per atom in nine of ten, but about one magnetic run in fifty ended in another state."}, "notes": ["A learned potential took the relaxation's first steps, and DFT finished it. No distortion of lower symmetry was looked for, except any that an order of spins or orbitals brings, so the crystal may be unstable against one.", "The hull is built from a list of measured and predicted phases of these elements, in the same method. Most of those were relaxed by a learned potential and then loosely by DFT, which in a few left the potential's cell as it was.", "In our tests the cohesive energies of 22 transition metals missed by 0.4 eV per atom on average, and a compound carries its elements' errors in proportion.", "The states at the Fermi level are averaged over about 0.1 eV.", "A label such as Zn1 counts that element's sites, in the structure's order.", "The formation energy is relative to hcp Sc (ferromagnetic in r²SCAN, unlike the real metal; the moments lower that metal by about 40 meV per Sc atom), hcp Zn and diamond Ge.", "Our list of phases has no other structure of this formula, so none was compared."], "values": {"formation_energy_eV_per_atom": -0.351, "energy_above_hull_meV_per_atom": 29, "cohesive_energy_eV_per_atom": 3.3, "band_gap_eV": 0.0, "states_at_fermi_level_per_eV_per_atom": 0.24, "unenhanced_sommerfeld_coefficient_mJ_per_K2_per_mol_of_atoms": 0.57, "density_g_per_cm3": 6.45, "volume_Å3_per_atom": 16.52, "magnetic_order": "none", "dimensions_of_bonding": 3, "is_polar": false, "nearest_neighbours_Å": {"Zn–Ge": 2.62, "Ge–Ge": 2.74, "Sc–Ge": 2.81}, "neighbours": {"Sc": "8 Ge (4 at 2.81, 2 at 2.91 and 2 at 2.92 Å) and 4 Zn (2 at 3.06 and 2 at 3.09 Å) [distorted cuboctahedron]", "Zn1": "2 Ge at 2.62 Å, 8 Zn (2 at 2.68, 2 at 2.71 and 4 at 2.74 Å) and 2 Sc at 3.06 Å [cuboctahedron]", "Zn2": "2 Ge at 2.64 Å, 8 Zn (2 at 2.65, 2 at 2.68 and 4 at 2.74 Å) and 2 Sc at 3.09 Å [cuboctahedron]", "Ge1": "4 Zn (2 at 2.62 and 2 at 2.64 Å) and 4 Sc at 2.81 Å", "Ge2": "4 Ge at 2.74 Å and 4 Sc (2 at 2.91 and 2 at 2.92 Å)"}, "shortest_distances_of_other_pairs_Å": {"Sc–Sc": 3.88}, "lowest_mixture_of_other_formulas": [{"formula": "ScZnGe", "space_group": "P6_3/mmc", "share_of_atoms": 0.545, "formation_energy_eV_per_atom": -0.625, "structure_is_by_analogy": true}, {"formula": "ScZn12", "space_group": "I4/mmm", "share_of_atoms": 0.236, "formation_energy_eV_per_atom": -0.163, "structure_is_from": "the Materials Project"}, {"formula": "Ge", "share_of_atoms": 0.218}], "energy_above_that_mixture_meV_per_atom": 29}, "structure": {"cell": {"a": 3.881, "b": 21.927, "c": 3.882}, "sites": [["Sc", "4c", 0, 0.1508, 0.25], ["Zn", "4c", 0, 0.5431, 0.25], ["Zn", "4c", 0, 0.9588, 0.25], ["Ge", "4c", 0, 0.3769, 0.25], ["Ge", "4c", 0, 0.7496, 0.25]], "relaxed_in": "r²SCAN", "before_relaxation": {"source": "a calculated one from the Alexandria database", "space_group": "Cmcm", "cell": {"a": 3.899, "b": 22.023, "c": 3.937}, "sites": [["Sc", "4c", 0, 0.1504, 0.25], ["Zn", "4c", 0, 0.5438, 0.25], ["Zn", "4c", 0, 0.9579, 0.25], ["Ge", "4c", 0, 0.3739, 0.25], ["Ge", "4c", 0, 0.7503, 0.25]]}}, "notes_on_the_results": {"notes": ["The relaxed crystal is itself among the listed phases, one from Alexandria.", "No lower state came from starting with parallel spins."]}, "run_times": {"relaxation_and_ground_state": ["The learned potential PET-MAD, first guess at the structure, which DFT may not use (10 atoms): 15 s on 4 vCPUs (AMD EPYC).", "r²SCAN single point, 5 runs (10 atoms): from 10 s (243 k-points, spin-polarised, light settings) to 19 s (640 k-points) on 4 vCPUs, summing to 69 s.", "r²SCAN relaxation (10 atoms, 240 k-points, 6 steps): 22 s on 16 vCPUs (Intel Xeon).", "r²SCAN single point with band energies (10 atoms, 280 k-points, bands at 270 k-points): 34 s on 4 vCPUs (Intel Xeon).", "Together these used 14 vCPU-minutes."]}}